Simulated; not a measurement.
{"property": "binding energies and charge levels of a defect pair", "host": "silicon", "formula": "Si", "space_group": "Fd-3m", "defect": "Ge on a site of Si next to S on a site of Si", "symbol": "Ge_Si–S_Si", "method": "The defects' values and the gaps are calculated by DFT, and not measured. The main ones are the hybrid HSE06's, with r²SCAN's beside them where those were obtained. The program is the DFT code, a plane-wave PAW code, at 420 eV, with one mean-value k-point in each supercell. In every functional the cell is held at r²SCAN's lattice, and the host's sites and the distances between them are r²SCAN's. At each charge r²SCAN relaxed many starts in the small cell (sites, bonds made or broken, spins and random moves), and the best of those in the main cell. HSE06 then relaxed the best few at the charges that might be stable, with further starts where a carrier might settle on one atom. In the main cell the lowest states' energies add r²SCAN's change from that k-point to a 2×2×2 mesh. Charged cells have Kumagai and Oba's correction (Phys. Rev. B 89, 195205), by our own code, with the static permittivity. Band edges are the perfect crystal's in the same functional, a hybrid's from a coarse mesh plus r²SCAN's change to a fine one, and they aren't shifted to the measured gap. As a check of the size, r²SCAN's lowest structures were relaxed again in the large cell. There is no spin–orbit coupling, dispersion term or vibrational energy. Each run's spin is collinear and fixed. Open shells with no net spin were tried only on dangling bonds in a covalent crystal, or where some moments had turned over by themselves. Holes on separate anions were mostly tried only with parallel spins, so their net spin is undecided.", "known_error": "Against 60 measured levels of pairs, most of them in Si and none a deep one in an oxide, this method's HSE06 missed by 0.09 eV on average and by at most 0.42, so close levels or spins may be in the wrong order, and 14 of the 60 came out metastable or at or beyond a band's edge. Against 18 measured binding energies HSE06 missed by 0.21 eV on average and by at most 0.74, nearly always binding too strongly. Other functionals' values weren't checked against measurements. Levels in wide-gap oxides and nitrides are probably less sure, since they move with the share of exact exchange. The large cell moved about 95% of r²SCAN's levels and bindings by 0.09 eV or less, though it tends to move a layered host's further. Searching 61 defects again, with three times the random moves, found a lower state in HSE06 for 5 of them, by 0.2 to 0.5 eV, and at 7 of 183 stable charges.", "definitions": "The two parts are nearest neighbours of their kinds of site, and an interstitial lies beside its partner or on an atom beside it. A binding energy is the separate parts' energy less the pair's, so it's positive where they attract. At a fixed charge the parts share it in the cheapest way that their counted states allow, which may leave a hole (h⁺) or an electron (e⁻) to the crystal. At a given Fermi level each has its own stable charge, and electrons come and go at that level. A neutral defect is the lowest of its neutral state and its charged ones with their carriers given to the crystal, at the band's edge or self-trapped. Each charge has the lowest sites, shape and spin that were found for it, so a level may join states on unlike sites. Levels are thermodynamic. Stable charges, structures and unlabelled values are HSE06's. A level at or just beyond an edge is of a localised state, and may lie inside the real gap, above all where HSE06's is too narrow. Another functional's values are for the same charges, from its own valence band, and may lie outside its own gap. They're left out where no such state was obtained in it, or its lowest isn't counted. A state isn't counted if a carrier has over 30% of its weight spread on the far half of the atoms, so shallow, hydrogen-like levels are missing, and such a donor or acceptor shows as charged across the gap. Nor is one in which the host breaks down at an extreme charge, by joining its anions with more holes than the parts bring or by further atoms leaving their sites, though most that have a milder charge's shape do count, as do most pairs with v_O at +2. Such states weren't searched in full. A state's energy is its cell's less the perfect cell's, with its electrons exchanged at the valence band's top and no reservoir for its atoms. Its nearest atoms are in Å from its middle. An atom's moment is the spin in its share of the cell, which can be a neighbour's dangling bond's. A small v is a vacancy.", "notes_with_values_in_HSE06_unless_they_name_another_method": [], "band_gap_eV": {"HSE06": 1.14, "r2SCAN": 0.77}, "binding_energies": {"at_fixed_charge": [{"reaction": "Ge_Si(0) + S_Si(+2) → Ge_Si–S_Si(+2)", "binding_eV": {"HSE06": 0.1, "r2SCAN": 0.09, "r2SCAN_in_the_large_cell": 0.09}}, {"reaction": "Ge_Si(0) + S_Si(+1) → Ge_Si–S_Si(+1)", "binding_eV": {"HSE06": 0.13, "r2SCAN": 0.09, "r2SCAN_in_the_large_cell": 0.1}}, {"reaction": "Ge_Si(0) + S_Si(0) → Ge_Si–S_Si(0)", "binding_eV": {"HSE06": 0.07, "r2SCAN": 0.06, "r2SCAN_in_the_large_cell": 0.06}}], "by_fermi_level_in_HSE06": [{"fermi_level": "the valence band's top", "reaction": "Ge_Si(0) + S_Si(+2) → Ge_Si–S_Si(+2)", "binding_eV": {"HSE06": 0.1}}, {"fermi_level": "mid-gap", "reaction": "Ge_Si(0) + S_Si(+1) → Ge_Si–S_Si(+1)", "binding_eV": {"HSE06": 0.13}}, {"fermi_level": "the conduction band's bottom", "reaction": "Ge_Si(0) + S_Si(0) → Ge_Si–S_Si(0)", "binding_eV": {"HSE06": 0.07}}], "between_neutral_defects_in_HSE06": {"binding_eV": {"HSE06": 0.07}, "with_their_carriers_in_the_crystal": []}, "further_apart_in_r2SCAN": {"charge": 2, "about": "Some pairings beyond nearest neighbours, on the nearest pair's kinds of site, each relaxed once at its spin, with no search. A negative energy means that it's bound more strongly.", "pairings": [{"sites_apart_Å": 3.85, "energy_above_the_nearest_pair_eV": {"r2SCAN": 0.08}}, {"sites_apart_Å": 4.52, "energy_above_the_nearest_pair_eV": {"r2SCAN": 0.09}}, {"sites_apart_Å": 5.45, "energy_above_the_nearest_pair_eV": {"r2SCAN": 0.08}}]}}, "stable_charges_in_HSE06": [2, 1, 0], "charge_transition_levels": [{"transition": "(+2/+1)", "above_valence_band_eV": {"HSE06": 0.52, "r2SCAN": 0.22, "r2SCAN_in_the_large_cell": 0.21}, "below_conduction_band_in_HSE06_eV": 0.63}, {"transition": "(+1/0)", "above_valence_band_eV": {"HSE06": 0.96, "r2SCAN": 0.62, "r2SCAN_in_the_large_cell": 0.61}, "below_conduction_band_in_HSE06_eV": 0.19}], "parts_alone": {"Ge_Si": {"stable_charges_in_HSE06": [0], "charge_transition_levels": []}, "S_Si": {"stable_charges_in_HSE06": [2, 1, 0], "charge_transition_levels": [{"transition": "(+2/+1)", "above_valence_band_eV": {"HSE06": 0.54, "r2SCAN": 0.22, "r2SCAN_in_the_large_cell": 0.22}, "below_conduction_band_in_HSE06_eV": 0.61}, {"transition": "(+1/0)", "above_valence_band_eV": {"HSE06": 0.91, "r2SCAN": 0.58, "r2SCAN_in_the_large_cell": 0.57}, "below_conduction_band_in_HSE06_eV": 0.24}]}}, "states": [{"method": "HSE06, with r²SCAN's change to the finer mesh in its energy", "charge": 2, "stable_for_fermi_levels_eV": [0.0, 0.52], "net_spin_μB": 0, "structure": "One Ge lies on a 4-fold site of Si, with 3 Si at 2.40 Å and 1 S at 2.58 Å. One S lies on a 4-fold site of Si, with 3 Si at 2.39 Å and 1 Ge at 2.58 Å. Those two atoms are 2.58 Å apart.", "energy_eV": {"HSE06": -3925.588}, "of_which_Kumagai_Oba_correction_eV": 0.448, "nearest_atoms": ["Ge -0.75 0.74 0.75", "S 0.75 -0.74 -0.75", "Si 2.11 0.67 -2.11", "Si 2.10 -2.11 0.67", "Si -0.67 -2.11 -2.11", "Si -2.05 2.05 -0.77", "Si 0.77 2.05 2.05", "Si -2.06 -0.78 2.06"]}, {"method": "HSE06, with r²SCAN's change to the finer mesh in its energy", "charge": 1, "stable_for_fermi_levels_eV": [0.52, 0.96], "net_spin_μB": 1, "structure": "One Ge lies 0.30 Å from a 4-fold site of Si, with 3 Si at 2.36 Å and 1 S at 2.88 Å. One S lies on a 4-fold site of Si, with 3 Si at 2.33 Å and 1 Ge at 2.88 Å. Those two atoms are 2.88 Å apart. Its largest moments, in μB, are 0.40 on Ge.", "energy_eV": {"HSE06": -3925.071}, "of_which_Kumagai_Oba_correction_eV": 0.123, "nearest_atoms": ["Ge -0.83 0.84 0.83", "S 0.83 -0.84 -0.83", "Si 2.12 -2.13 0.62", "Si 2.11 0.62 -2.11", "Si -0.62 -2.13 -2.12", "Si 0.73 2.08 2.08", "Si -2.08 2.08 -0.73", "Si -2.08 -0.73 2.08"], "next_state_found": {"method": "HSE06, with r²SCAN's change to the finer mesh in its energy", "higher_by_eV": {"HSE06": 0.05}, "net_spin_μB": 1, "structure": "One S lies on a 4-fold site of Si, with 3 Si at 2.42 to 2.43 Å and 1 Ge at 2.56 Å. One Ge lies on a 4-fold site of Si, with 3 Si at 2.39 Å and 1 S at 2.56 Å. Those two atoms are 2.56 Å apart. Its largest moments, in μB, are 0.12 on Si, 0.12 on Si and 0.12 on Si."}}, {"method": "HSE06, with r²SCAN's change to the finer mesh in its energy", "charge": 0, "stable_for_fermi_levels_eV": [0.96, 1.14], "net_spin_μB": 0, "structure": "One Ge lies on a 4-fold site of Si, with 3 Si at 2.35 to 2.37 Å and 1 S at 2.78 Å. One S lies on a 4-fold site of Si, with 3 Si at 2.35 to 2.38 Å and 1 Ge at 2.78 Å. Those two atoms are 2.78 Å apart.", "energy_eV": {"HSE06": -3924.113}, "of_which_Kumagai_Oba_correction_eV": 0, "nearest_atoms": ["Ge -0.80 0.82 0.80", "S 0.80 -0.82 -0.80", "Si 0.75 2.06 2.06", "Si -2.06 2.06 -0.74", "Si 2.12 0.61 -2.12", "Si -2.05 -0.75 2.05", "Si 2.16 -2.15 0.64", "Si -0.64 -2.15 -2.16"], "next_state_found": {"method": "HSE06, with r²SCAN's change to the finer mesh in its energy", "higher_by_eV": {"HSE06": 0.02}, "net_spin_μB": 0, "structure": "One S lies on a 4-fold site of Si, with 3 Si at 2.44 Å and 1 Ge at 2.56 Å. One Ge lies on a 4-fold site of Si, with 3 Si at 2.38 Å and 1 S at 2.56 Å. Those two atoms are 2.56 Å apart."}}, {"method": "HSE06, with r²SCAN's change to the finer mesh in its energy", "charge": -1, "stable_for_fermi_levels_eV": null, "net_spin_μB": 1, "structure": "One Ge lies on a 4-fold site of Si, with 3 Si at 2.39 Å and 1 S at 3.09 Å. One S lies 0.89 Å from a 4-fold site of Si, with 3 Si at 2.30 Å. Those two atoms are 3.09 Å apart. Its largest moments, in μB, are 0.10 on Si and 0.10 on Si.", "energy_eV": {"HSE06": -3922.786}, "of_which_Kumagai_Oba_correction_eV": 0.071}], "search": {"charges_tried": [-2, -1, 0, 1, 2, 3, 4], "r2SCAN_relaxations_in_the_small_cell": 286, "r2SCAN_relaxations_in_the_main_cell": 20, "HSE06_relaxations": 11}, "host_crystal": {"lattice": "relaxed in r²SCAN", "primitive_cell_Å": ["0.0000 2.7221 -2.7221", "-2.7221 -2.7221 0.0000", "0.0000 2.7221 2.7221"], "atoms_Å": ["Si -2.0415 0.6805 -2.0416", "Si -0.6805 2.0416 2.0416"], "static_permittivity_in_r2SCAN_xx_yy_zz": [11.7, 11.7, 11.7], "supercells": {"small": {"atoms": 64, "nearest_image_Å": 10.9}, "main": {"atoms": 216, "nearest_image_Å": 16.3, "matrix": [[-3, -6, -3], [-3, 0, 3], [-3, 0, -3]], "k_point": [0.23, -0.23, -0.25]}, "large": {"atoms": 512, "nearest_image_Å": 21.8}}}, "run_times": ["search of many r²SCAN relaxations, four at a time, in the small cell, 10 runs (64 atoms): 238 to 779 s each on 16 vCPUs (AMD EPYC).", "r²SCAN relaxation, in the main cell, 24 runs: 70 to 553 s each on 8 vCPUs (AMD EPYC, Intel Xeon).", "HSE06 band edges, in the primitive cell (2 atoms): 7 s on 32 vCPUs (AMD EPYC).", "r²SCAN band edges, in the primitive cell, 2 runs (2 atoms): 6 to 14 s each on 32 vCPUs (AMD EPYC).", "HSE06 relaxation, in the main cell, 12 runs: 7 to 21 s each on one H100.", "r²SCAN single point, in the main cell on 2×2×2 k-points, 21 runs: 79 to 331 s each on 16 vCPUs (AMD EPYC, Intel Xeon).", "r²SCAN single point, in the main cell, 8 runs: 41 to 214 s each on 8 vCPUs (AMD EPYC).", "r²SCAN relaxation, in the large cell: 113 s on 32 vCPUs (AMD EPYC).", "r²SCAN relaxation, in the large cell, 4 runs: 9 to 19 s each on one H100."]}